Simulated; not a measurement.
{"formula": "CsAs3O8", "space_group": "C2/c", "property": "dielectric response", "method": {"name": "r²SCAN perturbation theory, at 0 K", "program": "dft", "known_error": "In our tests against measurements, in r²SCAN, electronic permittivities of main-group and closed-shell compounds were typically 4% too high (65 crystals), and static ones under 20 were 4% off (85, mostly measured at room temperature)."}, "notes": ["The indices and the reflectance, at normal incidence, hold well below the gap and above the vibrations, and the polarisability is by Clausius and Mossotti's relation. A single permittivity is a mean over directions, and the single index and the reflectance follow from the mean electronic permittivity. The principal indices are listed lowest first, and the birefringence is their spread.", "Tensors have x along a and y in the plane of a and b, and a Born tensor is that of the atom at its site's listed position, with a row for each direction of the field. An element's sites are numbered in the structure's order.", "The listed frequencies are harmonic, at Γ and transverse, with each degenerate set given once. Stability away from Γ wasn't calculated.", "The remaining notes are on the crystal's structure and ground state.", "The gap in r²SCAN is typically 20 to 30% too narrow, by our tests."], "structure": {"cell": {"a": 8.566, "b": 11.747, "c": 7.625, "beta": 112.7}, "sites": [["Cs", "4e", 0, 0.0763, 0.25], ["As", "4e", 0, 0.4311, 0.25], ["As", "8f", 0.1222, 0.3267, 0.9284], ["O", "8f", 0.1038, 0.3244, 0.68], ["O", "8f", 0.1131, 0.3417, 0.1707], ["O", "8f", 0.1403, 0.4896, 0.9272], ["O", "8f", 0.1504, 0.1734, 0.9702]], "relaxed_in": "r²SCAN", "starting_structure": "a measured one from the Crystallography Open Database"}, "values": {"static_permittivity": 8.42, "electronic_permittivity": 3.04, "ionic_permittivity": 5.38, "refractive_index": 1.74, "principal_refractive_indices": [1.715, 1.756, 1.76], "birefringence": 0.045, "reflectance_below_the_gap": 0.073, "electronic_polarisability_Å3_per_formula_unit": 17.1, "static_permittivity_tensor": [[7.4, 0, -0.3], [0, 9.41, 0], [-0.3, 0, 8.47]], "electronic_permittivity_tensor": [[2.95, 0, -0.02], [0, 3.08, 0], [-0.02, 0, 3.09]], "born_charges_e": [{"site": "Cs", "mean": 1.4, "tensor": [[1.55, 0, -0.02], [0, 1.41, 0], [0.04, 0, 1.23]]}, {"site": "As1", "mean": 3.68, "tensor": [[3.27, 0, -0.51], [0, 4.03, 0], [-1.27, 0, 3.74]]}, {"site": "As2", "mean": 4.35, "tensor": [[3.68, -1.09, -0.06], [-0.87, 4.53, 0.16], [0.16, -0.85, 4.83]]}, {"site": "O1", "mean": -1.58, "tensor": [[-1.42, -0.03, -0.27], [0.1, -1.18, 0.21], [-0.21, 0.02, -2.13]]}, {"site": "O2", "mean": -1.86, "tensor": [[-1.81, 0.65, 1.02], [0.67, -1.54, -0.59], [1.05, -0.45, -2.23]]}, {"site": "O3", "mean": -1.71, "tensor": [[-1.09, 0.16, -0.15], [0.27, -2.5, 0.5], [-0.14, 0.45, -1.54]]}, {"site": "O4", "mean": -1.74, "tensor": [[-1.77, 0.51, -0.28], [0.42, -2.03, 0.25], [-0.24, 0.45, -1.41]]}], "infrared_active_frequencies_cm-1": [49, 53, 65, 133, 146, 195, 212, 218, 238, 271, 299, 308, 312, 336, 365, 385, 399, 406, 499, 512, 527, 568, 568, 586, 624, 656, 676, 688, 743, 793, 830, 855, 874], "permittivity_that_each_adds": [0.65, 0.67, 0.5, 0.09, 0.28, 0.02, 0.23, 0.12, 0.04, 0.03, 0.23, 0.01, 0.0, 0.53, 0.36, 0.04, 0.18, 0.09, 0.34, 0.01, 0.12, 0.13, 0.13, 0.07, 0.11, 0.16, 0.05, 0.0, 0.0, 0.09, 0.03, 0.04, 0.02], "other_optical_frequencies_cm-1": [43, 49, 68, 77, 145, 164, 175, 190, 207, 214, 233, 249, 287, 314, 325, 345, 374, 398, 404, 416, 432, 462, 520, 540, 558, 563, 618, 621, 693, 725, 732, 759, 790, 798, 854, 870], "highest_polar_longitudinal_frequency_cm-1": 895}, "ground_state": {"method": "r²SCAN", "program": "dft", "energy_above_hull_meV_per_atom": 0, "magnetic_order": "none"}, "notes_on_the_results": {"notes": ["Of the 5.38 that the ions add to the mean permittivity, 0.67 comes from the vibration at 53 cm⁻¹ (kinetic energy 72% Cs, 18% As and 10% O), 0.65 from that at 49 cm⁻¹ (72% Cs, 17% As and 10% O) and 0.53 from that at 336 cm⁻¹ (84% O and 16% As). The polar vibrations' mean frequency, weighted by what each adds and taken over inverse squares, is 90 cm⁻¹.", "The lowest optical vibration's kinetic energy is 100% Cs, and the highest one's 90% O.", "The structure's symmetry forbids piezoelectricity."]}, "run_times": {"this_property": ["r²SCAN DFPT Γ-point phonons, permittivity and Born charges with their ground state (24 atoms, 30 k-points, further k-points of its own for the field's response): 3.0 min on 4 vCPUs (Intel Xeon 6975P-C)."]}}